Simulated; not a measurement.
{"formula": "La6Pd5Ag", "space_group": "Immm", "property": "Bader charges", "method": {"name": "r²SCAN, with Bader's analysis of the density", "program": "our DFT code", "known_error": "In our tests on over 100 crystals, our DFT code's and VASP's mean charges of an element differed by 0.01 e in the median, and by about 0.3 e at most, in perchlorates, where our DFT code's match a calculation with all the electrons."}, "notes": ["A Bader charge is not an oxidation state: in a salt it's usually smaller, and in an alloy it also counts how the atoms share the space.", "Our own script averages the atoms' charges, and gives any maximum of the density on a bond between two like atoms of a non-metal or metalloid to those atoms.", "Electrons between the atoms, as in an electride, count as an atom's unless the density has a maximum there."], "values": {"mean_charges_e": {"La": 1.37, "Pd": -1.43, "Ag": -1.04}, "mean_basin_volumes_Å3": {"La": 22.7, "Pd": 27.7, "Ag": 26.9}}, "structure": {"cell": {"a": 5.194, "b": 7.404, "c": 15.666}, "sites": [["La", "4g", 0, 0.2407, 0], ["La", "8l", 0, 0.2544, 0.3272], ["Pd", "2b", 0, 0.5, 0.5], ["Pd", "4i", 0, 0, 0.1654], ["Pd", "4j", 0.5, 0, 0.347], ["Ag", "2c", 0.5, 0.5, 0]], "relaxed_in": "r²SCAN", "starting_structure": "a calculated one from the Alexandria database"}, "ground_state": {"method": "r²SCAN", "program": "our DFT code", "energy_above_hull_meV_per_atom": 69, "magnetic_order": "none"}, "run_times": {"this_property": ["Our DFT code, r²SCAN single point with Bader charges (12 atoms, 320 k-points): 36 s on 16 vCPUs (Intel Xeon)."]}}